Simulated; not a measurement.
{"formula": "Ta2MoPd", "space_group": "P4/mmm", "property": "relaxed structure and formation energy", "method": {"name": "r²SCAN", "program": "dft", "known_error": "On alloys and other crystals with few anions or none in our tests, it missed measured formation enthalpies by 0.05 eV per atom and volumes by 1.5% on average. Its competing phases and elements may have used any of our builds. Put on one zero, their energies agreed within 0.13 meV per atom in nine of ten, but about one magnetic run in fifty ended in another state."}, "notes": ["A learned potential took the relaxation's first steps, and DFT finished it. No distortion of lower symmetry was looked for, except any that an order of spins or orbitals brings, so the crystal may be unstable against one.", "The values with spin–orbit coupling rest on a further run, with no atom moved. All the others leave it out.", "The hull is built from a list of measured and predicted phases of these elements, in the same method. Most of those were relaxed by a learned potential and then loosely by DFT, which in a few left the potential's cell as it was.", "In our tests the cohesive energies of 22 transition metals missed by 0.4 eV per atom on average, and a compound carries its elements' errors in proportion.", "The states at the Fermi level are averaged over about 0.1 eV.", "The formation energy is relative to bcc Ta, bcc Mo and fcc Pd (ferromagnetic in r²SCAN, unlike the real metal; the moments lower that metal by about 10 meV per Pd atom).", "Our list of phases has no other structure of this formula, so none was compared."], "structure": {"cell": {"a": 3.255, "c": 6.263}, "sites": [["Ta", "2g", 0, 0, 0.2393], ["Mo", "1c", 0.5, 0.5, 0], ["Pd", "1d", 0.5, 0.5, 0.5]], "relaxed_in": "r²SCAN", "before_relaxation": {"source": "a calculated one from the Alexandria database", "space_group": "P4/mmm", "cell": {"a": 3.279, "c": 6.282}, "sites": [["Ta", "2g", 0, 0, 0.2394], ["Mo", "1c", 0.5, 0.5, 0], ["Pd", "1d", 0.5, 0.5, 0.5]]}}, "values": {"formation_energy_eV_per_atom": -0.202, "energy_above_hull_meV_per_atom": 84, "cohesive_energy_eV_per_atom": 6.61, "band_gap_eV": 0.0, "states_at_fermi_level_per_eV_per_atom": 0.8, "unenhanced_sommerfeld_coefficient_mJ_per_K2_per_mol_of_atoms": 1.88, "density_g_per_cm3": 14.12, "volume_Å3_per_atom": 16.59, "magnetic_order": "none", "formation_energy_with_spin_orbit_eV_per_atom": -0.207, "band_gap_with_spin_orbit_eV": 0.0, "states_at_fermi_level_with_spin_orbit_per_eV_per_atom": 0.79, "dimensions_of_bonding": 3, "is_polar": false, "nearest_neighbours_Å": {"Ta–Mo": 2.75, "Ta–Pd": 2.82}, "neighbours": {"Ta": "4 Mo at 2.75 Å, 4 Pd at 2.82 Å and 6 Ta (1 at 3.00, 4 at 3.26 and 1 at 3.27 Å)", "Mo": "8 Ta at 2.75 Å, 2 Pd at 3.13 Å and 4 Mo at 3.26 Å", "Pd": "8 Ta at 2.82 Å, 2 Mo at 3.13 Å and 4 Pd at 3.26 Å"}, "lowest_mixture_of_other_formulas": [{"formula": "TaPd", "space_group": "P4/nmm", "share_of_atoms": 0.5, "formation_energy_eV_per_atom": -0.374, "structure_is_from": "the Materials Project"}, {"formula": "TaMo", "space_group": "Pm-3m", "share_of_atoms": 0.5, "formation_energy_eV_per_atom": -0.199, "structure_is_from": "OQMD"}], "energy_above_that_mixture_meV_per_atom": 84}, "notes_on_the_results": {"notes": ["No lower state came from starting with parallel or opposed spins."]}, "run_times": {"relaxation_and_ground_state": ["The learned potential PET-MAD, first guess at the structure, which DFT may not use (4 atoms): 13 s on 4 vCPUs (Intel Xeon).", "r²SCAN single point, 11 runs: from 5 s (4 atoms, 486 k-points, light settings) to 16 s (8 atoms, 256 k-points, spin-polarised, light settings) on 4 vCPUs (Intel Xeon), summing to 1.9 min.", "r²SCAN relaxation (4 atoms, 512 k-points, 5 steps): 20 s on 4 vCPUs (Intel Xeon).", "r²SCAN relaxation (4 atoms, 3,150 k-points, 6 steps): 7 s on 16 vCPUs (AMD EPYC).", "r²SCAN single point with band energies (4 atoms, 648 k-points, bands at 288 k-points): 15 s on 4 vCPUs (Intel Xeon).", "r²SCAN single point with density of states (4 atoms, 2,250 k-points): 22 s on 4 vCPUs (Intel Xeon).", "r²SCAN+SOC single point with density of states (4 atoms, 2,250 k-points): 12 s on 16 vCPUs (AMD EPYC).", "Together these used 17 vCPU-minutes."]}}